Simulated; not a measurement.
{"formula": "Na2BeO2", "space_group": "P2_1/c", "property": "orbital make-up of the electronic states", "method": {"name": "r²SCAN, with Löwdin's projections of the states", "program": "our DFT code", "known_error": "In our tests on 61 crystals, our DFT code and VASP agreed within 0.05 eV on a centre and 1 point on a share nine times in ten, but another choice of orbitals often changes a share by 10 to 60% of itself, and typically moves a centre by 0.1 eV, or by 0.3 for an early metal's d and 0.7 for a metal's p."}, "notes": ["Our DFT code projects the states on free atoms' orbitals, made orthogonal by Löwdin's method, and our own script averages over energy, so counts and shares are approximate.", "A shell's centre is the mean energy of the middle 80% of its filled states, over all its element's atoms, and its marks are the means around their 10% and 90% points. Its count includes its share of the bonds, so a formally empty shell has one too.", "What a shell has below the lowest energy that is counted, as in the 2s bands of N, O and F, is left out, so its count can be short.", "Energies are from the valence-band top, and states are counted down to −12 eV. A shell may have gaps between its marks, so its centre is a mean and needn't be a level. Weight in a distant band can pull a mark far out, and the centre too.", "The shares of the highest filled and the lowest empty state are means over any states that are degenerate with them. Those within 0.3 eV can differ, since a flatter band nearby can outweigh that state.", "The remaining notes are on the crystal's structure and ground state.", "A measured crystal that otherwise matches it is reported with a distortion to a lower symmetry, which the calculated one lacks.", "The gap in r²SCAN is typically 20 to 30% too narrow, by our tests."], "caution": "Some of these results are doubtful; see the notes after them.", "structure": {"cell": {"a": 7.84, "b": 5.279, "c": 12.785, "beta": 118.4}, "sites": [["Na", "4e", 0.0729, 0.0516, 0.1257], ["Na", "4e", 0.1757, 0.5564, 0.2652], ["Na", "4e", 0.3539, 0.6689, 0.5343], ["Na", "4e", 0.4193, 0.1187, 0.6674], ["Be", "4e", 0.0896, 0.0428, 0.4609], ["Be", "4e", 0.2604, 0.1181, 0.3771], ["O", "4e", 0.1266, 0.6153, 0.8584], ["O", "4e", 0.1315, 0.6321, 0.0771], ["O", "4e", 0.2455, 0.2245, 0.977], ["O", "4e", 0.3623, 0.1916, 0.3062]], "relaxed_in": "r²SCAN", "starting_structure": "a measured one from the Crystallography Open Database"}, "values": {"filled_shells": {"O 2p": {"electrons_per_atom": 5.2, "centre_eV": -1.49, "lower_mark_eV": -3.3, "upper_mark_eV": -0.3}}, "shares_within_0.3_eV_of_the_valence_band_top_percent": {"O 2p": 97, "the rest": 3}, "shares_within_0.3_eV_of_the_conduction_band_bottom_percent": {"O 2p": 7, "the rest": 93}, "shares_of_the_highest_filled_state_percent": {"O 2p": 98, "the rest": 2}, "shares_of_the_lowest_empty_state_percent": {"O 2p": 3, "the rest": 97}}, "ground_state": {"method": "r²SCAN", "program": "our DFT code", "energy_above_hull_meV_per_atom": 0, "magnetic_order": "none"}, "notes_on_the_results": {"notes": ["The rest of the states lies in shells that aren't named, such as most elements' outer s, or in no orbital, as between the atoms. At the conduction-band bottom it is so large that the named shells are a poor description. Most metals' empty p shells aren't projected on, so their neighbours' counts and shares take in part of that weight.", "The remaining notes are on the crystal's structure and ground state.", "The crystal's relaxation began in space group P2_1 with 40 atoms in the primitive cell, and ended within 0.03 Å of the higher symmetry of space group P2_1/c.", "Only estimates put some other structures of this formula higher, so one may still be lower. They rest partly on a stored DFT result in our DFT code's r²SCAN+rVV10, shifted by a fit to the scale of our DFT code's r²SCAN, and partly on a structure that a learned potential relaxed, and DFT didn't."]}, "run_times": {"this_property": ["Our DFT code, r²SCAN single point with density of states (40 atoms, 60 k-points, 385-point k-mesh for the density of states): 64 s on 16 vCPUs (AMD EPYC)."]}}